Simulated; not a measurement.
{"film": "amorphous SiBCN with 8% H", "guest": "Ir", "charge": "0", "method": "Plane-wave PAW DFT in our DFT code, at Γ, in fixed periodic cells with one added atom of the guest. Many starts were proposed by a learned potential, and r²SCAN found every structure here, with a cutoff of 330 eV, coarse grids and a held total spin. Energies are single points at those structures, with a free spin and the program's search for lower electronic states, in r²SCAN, r²SCAN+rVV10 and PBEsol at 570 eV, and in HSE06 and DD-PBE0 at 510 eV. (The cutoffs are smooth, and the program's warnings quote their upper ends, 10% higher.) Another method may prefer another site, spin or path than r²SCAN's. DD-PBE0 is PBE0 with 1/ε∞ of exact exchange, here 0.27. A full shell with a wide gap was tested for a magnetic state only in r²SCAN. There is no spin–orbit coupling, and no thermal or zero-point term. A cell's highest filled and lowest empty Kohn–Sham levels are given where they lie at the guest, shifted for its images, which can put them outside the gap.", "cells": "The film is modelled by 5 periodic cells, with no surface, which were chosen from 12 for a low energy and a wide gap. Each was built from chosen groups, with no dangling bond, by Wooten, Winer and Weaire's bond switching on our own rough springs, at a chosen 2.3 g/cm³, so its chemistry is assumed, and a deposited film has more defects. The learned potential PET-MAD-S 1.6 then relaxed each, with or without a brief anneal, and kept whichever of 20 or more local disturbances lowered it, and r²SCAN+rVV10 relaxed it to zero stress. This record uses 3 of them. Once relaxed, the first has a threefold Si, a twofold B and two threefold C, and the second a twofold N.", "check_against_measurements": "This film and charge haven't been checked. In the method's main check, which it missed, singly charged ions' barriers in SiO₂ and As₂Se₃ were about a quarter too low. Six looser comparisons were from 56% too low to 31% too high, and four disputed or doubtful measurements were missed by factors of 2 to 9.", "known_errors": "Cells' barriers scatter by a median 21% of their mean. A missed chain leaves a barrier too high, and a missed site too low. Searched twice as hard from another seed, 11 barriers under 2.8 eV moved by a mean of 7% (37% at worst). Higher ones are usually too high: 11 moved by a mean of 12% (39% at worst), mostly downwards. The RPA, at r²SCAN's structures, differed from 113 full shells' barriers by a mean of 4%, and VASP's r²SCAN from 14 barriers by 1%. In cells four times as large, 9 barriers at charge +1 moved by a mean of 1.4%, and 3 other saddles weren't found again. Real films have rarer and deeper traps, and other defects, than a few small cells do.", "film_alone": {"atoms_in_a_cell": {"Si": 28, "B": 24, "N": 54, "C": 8, "H": 10}, "density_g_per_cm3": 2.4, "r²SCAN_permittivity_at_Γ_as_a_median_of_three_cells": {"static": 6.78, "optical": 3.76}, "gap_at_Γ_eV": {"r²SCAN": 2.57, "r²SCAN+rVV10": 2.55, "PBEsol": 2.1, "HSE06": 3.32, "DD-PBE0": 4.23}, "flaws_summed_over_these_cells": {"Si with 3 bonds": 1, "Si with 5 bonds": 1, "B with 2 bonds": 1, "N with 4 bonds": 4, "C with 3 bonds": 2, "N with 2 bonds": 1, "B with 4 bonds": 2}}, "definitions": "A cell's barrier is the highest top on the lowest chain of hops found that takes the guest from its lowest site to a site at least 10 Å away, and counts from the lowest site. The search, in r²SCAN, pulled the guest from the low sites in many directions, ran elastic bands between some of them, converged the saddles that mattered, and relaxed to both sides of each. The other methods were run only at the first site and r²SCAN's one or two highest tops, so they can miss their own highest. It's that atom's own barrier, with no field and no other defect. The charge is the whole cell's, and the barrier has no correction for its images. The film's strain energy is that of its atoms as they stand, with the guest taken away, over the untouched film. Its lasting change compares the last site with the first, each emptied and relaxed. Two of the film's atoms count as bonded up to 0.33 Å over their covalent radii's sum, unless both are Si, Ge, B or P and they share two or more N, O or C neighbours. A bond is listed as broken or made only if their distance also changes by over 0.5 Å, and a metal's contacts with metals, Si or Ge aren't listed.", "this_charge's_mean_energy_over_the_stablest_at_mid-gap_eV": {"r²SCAN": 0.04, "HSE06": 0.0}, "methods_spread_percent_of_r²SCAN's": 13, "methods_agree_on_the_cells'_order": true, "rates": {"about": "log₁₀ of the rate a second of such a move, from each method's mean barrier, with an assumed prefactor of 10¹³ a second, no field, and the film and the charge unchanged. An error of 0.2 eV is 1.5 powers of ten at 400 °C.", "100 °C": {"r²SCAN": -53.0, "r²SCAN+rVV10": -52.6, "PBEsol": -61.4, "HSE06": -55.6, "DD-PBE0": -55.3, "r²SCAN's_slowest_and_fastest_cells": [-64.8, -35.1]}, "400 °C": {"r²SCAN": -23.6, "r²SCAN+rVV10": -23.4, "PBEsol": -28.3, "HSE06": -25.0, "DD-PBE0": -24.9, "r²SCAN's_slowest_and_fastest_cells": [-30.1, -13.7]}}, "by_cell": {"cell 1": {"search": "9 paths that a learned potential proposed, 620 pulls (230 of them drawing together atoms of the film that had lost a bond) and 10 bands met 282 sites and 49 converged saddles, in 31,510 force calls, of which the last 7,454 gained little or nothing.", "r²SCAN": {"lowest_site": {"film's_bonds_changed": {"broken": {"Si–N": 2, "B–C": 1}, "made": {"Si–N": 1, "B–N": 1, "C–N": 1}}, "neighbours_Å": "B 2.01, C 2.04, Si 2.34, Si 2.38", "guest's_Bader_charge_e": -0.86, "cell's_moment_μB": 1.0, "guest's_Hirshfeld_moment_μB": 0.24, "highest_filled_level": {"over_the_film's_valence_edge_eV": 1.49, "share_on_the_guest": 0.21}, "lowest_empty_level": {"over_the_film's_valence_edge_eV": 2.26, "share_on_the_guest": 0.22}, "film's_strain_energy_eV": 2.71, "atoms_within_3.6_Å_of_the_guest_xyz": "B -1.06 -1.64 0.48; C 0.89 1.36 1.23; N -0.90 -1.90 -0.93; Si -1.66 1.08 -1.25; Si 1.71 0.18 -1.65; Si -0.64 1.55 2.35; N 1.62 -1.56 -1.83; N 1.05 2.78 0.68; Si 2.73 1.00 0.98; B -1.30 -0.96 2.63; N 2.18 -2.05 0.94; N 2.93 1.03 -0.72; Si 0.43 -2.74 -1.59; N -1.91 0.37 2.64; Si -0.44 3.26 -0.08; N -1.01 2.70 -1.60; C -1.70 -2.24 1.74; N -1.50 2.72 1.23; N -3.06 1.40 -0.18; B 1.12 -3.03 1.03; C -2.16 -0.01 -2.62; Si -2.37 -1.62 -1.86"}, "highest_top": {"distance_from_the_lowest_site_Å": 9.8, "film's_bonds_changed_since_then": {"broken": {"Si–N": 1, "B–N": 1, "C–N": 1}, "made": {"Si–N": 2, "B–C": 1}}, "neighbours_Å": "B 2.08, N 2.15, B 2.43, N 2.49, B 2.77", "guest's_Bader_charge_e": 0.08, "cell's_moment_μB": 1.0, "guest's_Hirshfeld_moment_μB": 0.92, "lowest_empty_level": {"over_the_film's_valence_edge_eV": 1.26, "share_on_the_guest": 0.78}, "film's_strain_energy_eV": 2.05, "atoms_within_3.6_Å_of_the_guest_xyz": "B 0.58 -1.13 1.64; N -0.51 -0.13 2.08; B 1.61 -1.46 -1.07; N 0.55 -1.18 -2.13; H -1.44 -0.55 2.06; N 2.56 -0.41 -0.71; B 0.06 2.58 1.00; N 0.09 -2.57 1.37; N 2.01 -0.68 2.06; N 0.51 3.18 -0.15; N 1.69 1.64 -2.22; Si 3.29 -0.72 0.84; H -0.72 -2.83 1.92; B 0.30 -2.65 -2.37; Si -0.47 1.22 3.35; B 1.03 -0.43 -3.42; Si 0.36 -3.58 -0.03"}, "hops": [{"top_eV": 2.46, "top_is": "the highest point of a pull or a band, as no saddle converged", "neighbours_at_the_top_Å": "C 1.92, N 2.20, Si 2.29, Si 2.39, N 2.58", "next_site_eV": 0.84, "neighbours_there_Å": "C 1.90, B 2.21, N 2.32, Si 2.33, Si 2.40", "guest_moves_Å": 0.2, "film's_largest_move_Å": 0.7, "lesser_sites_passed": 3}, {"top_eV": 3.13, "top_is": "the highest point of a pull or a band, as no saddle converged", "neighbours_at_the_top_Å": "N 2.02, B 2.03, C 2.08, N 2.15, Si 2.34, Si 2.36", "next_site_eV": 1.23, "neighbours_there_Å": "C 1.95, N 2.00, Si 2.28, N 2.30, Si 2.39, Si 2.51", "guest_moves_Å": 0.9, "film's_largest_move_Å": 1.4, "lesser_sites_passed": 2}, {"top_eV": 3.77, "top_is": "the highest point of a pull or a band, as no saddle converged", "neighbours_at_the_top_Å": "C 2.05, N 2.06, N 2.06, Si 2.15, B 2.26, Si 2.35", "next_site_eV": 1.5, "neighbours_there_Å": "C 2.01, N 2.06, N 2.25, Si 2.28, Si 2.31, N 2.52", "guest_moves_Å": 0.5, "film's_largest_move_Å": 0.5}, {"top_eV": 5.11, "neighbours_at_the_top_Å": "B 1.97, C 2.01, Si 2.23, N 2.36, Si 2.73", "next_site_eV": 2.92, "neighbours_there_Å": "B 2.15, N 2.21, Si 2.24, N 2.56", "guest_moves_Å": 6.0, "film's_largest_move_Å": 1.1, "lesser_sites_passed": 11}, {"top_eV": 4.84, "neighbours_at_the_top_Å": "N 2.18, Si 2.21, N 2.31, Si 2.36, N 2.42", "next_site_eV": 3.39, "neighbours_there_Å": "N 2.05, Si 2.19, N 2.37", "guest_moves_Å": 4.5, "film's_largest_move_Å": 1.4, "lesser_sites_passed": 6}, {"top_eV": 5.34, "neighbours_at_the_top_Å": "B 2.08, N 2.15, B 2.43, N 2.49, B 2.77", "next_site_eV": 4.23, "neighbours_there_Å": "B 2.04, N 2.11, B 2.14, N 2.63", "guest_moves_Å": 3.7, "film's_largest_move_Å": 1.4, "lesser_sites_passed": 2}], "film's_bonds_changed_at_the_end": {"broken": {"Si–N": 1, "B–N": 1, "C–N": 1}, "made": {"Si–N": 2, "B–C": 1}}, "lasting_change_in_the_film_eV": -0.72}}, "cell 2": {"search": "6 paths that a learned potential proposed, 551 pulls (199 of them drawing together atoms of the film that had lost a bond) and 21 bands met 343 sites and 55 converged saddles, in 26,965 force calls, of which the last 8,095 gained little or nothing.", "r²SCAN": {"lowest_site": {"film's_bonds_changed": {"broken": {"Si–N": 2, "B–C": 1, "B–N": 2}, "made": {"Si–N": 2, "B–N": 3}}, "neighbours_Å": "B 1.92, N 2.08, N 2.18, Si 2.31, N 2.52", "guest's_Bader_charge_e": -0.58, "cell's_moment_μB": 1.0, "highest_filled_level": {"over_the_film's_valence_edge_eV": 0.29, "share_on_the_guest": 0.62}, "film's_strain_energy_eV": 0.09, "atoms_within_3.6_Å_of_the_guest_xyz": "B -0.08 1.86 -0.47; N -0.14 -0.40 2.03; N -0.14 1.27 -1.77; Si 2.18 0.76 0.02; B 1.29 -0.37 1.94; N -1.04 -2.28 0.30; H -1.82 1.15 -1.92; Si 0.85 0.38 -2.81; Si 0.08 -2.26 1.98; N 2.19 0.83 1.95; N -0.06 3.04 0.31; N 2.39 0.26 -1.98; N 1.76 -1.70 2.13; N 1.06 -3.00 -0.79; Si -0.99 0.65 3.07; B -0.39 -3.25 -0.59; C 3.25 -0.77 -0.01; N 0.44 -1.29 -3.09; N -2.35 1.22 2.12; B 2.92 -1.01 -1.48; B -3.11 0.15 1.49"}, "highest_top": {"distance_from_the_lowest_site_Å": 6.3, "film's_bonds_changed_since_then": {"broken": {"N–H": 1}, "made": {"Si–B": 1, "N–H": 1}}, "neighbours_Å": "N 2.08", "guest's_Bader_charge_e": 0.42, "cell's_moment_μB": 3.0, "guest's_Hirshfeld_moment_μB": 1.81, "highest_filled_level": {"over_the_film's_valence_edge_eV": -0.16, "share_on_the_guest": 0.57}, "lowest_empty_level": {"over_the_film's_valence_edge_eV": 1.0, "share_on_the_guest": 0.84}, "film's_strain_energy_eV": -0.34, "atoms_within_3.6_Å_of_the_guest_xyz": "N -0.94 0.00 -1.85; B -1.72 -1.27 -1.88; N 1.15 -1.29 2.36; H 2.11 -1.77 -1.04; N -1.74 2.17 -1.01; B -2.07 1.06 -1.88; H -2.81 -1.06 -0.06; N 0.45 1.57 2.65; H -0.56 1.46 2.73; N 2.00 -2.43 -0.28; N -2.79 -1.51 -0.97; Si 0.14 0.26 -3.41; Si 1.41 0.23 3.20; Si 2.46 -2.09 1.39"}, "hops": [{"top_eV": 1.72, "top_is": "the highest point of a pull or a band, as no saddle converged", "neighbours_at_the_top_Å": "B 2.04, N 2.10, N 2.12, N 2.59, Si 2.84", "next_site_eV": 1.02, "neighbours_there_Å": "N 1.95, N 2.19, B 2.29, N 2.34", "guest_moves_Å": 1.9, "film's_largest_move_Å": 1.2, "lesser_sites_passed": 3}, {"top_eV": 2.75, "neighbours_at_the_top_Å": "C 2.22, B 2.25, N 2.46, N 2.47", "next_site_eV": 1.32, "neighbours_there_Å": "C 2.09, N 2.22, B 2.45, N 2.60", "guest_moves_Å": 2.3, "film's_largest_move_Å": 1.3, "lesser_sites_passed": 3}, {"top_eV": 3.35, "neighbours_at_the_top_Å": "N 2.10, B 2.29, N 2.33, Si 2.46, N 2.55", "next_site_eV": 2.64, "neighbours_there_Å": "N 2.10, N 2.16, N 2.55", "guest_moves_Å": 3.9, "film's_largest_move_Å": 1.3, "lesser_sites_passed": 4}, {"top_eV": 3.56, "neighbours_at_the_top_Å": "N 2.08", "next_site_eV": 1.59, "neighbours_there_Å": "N 1.90, N 2.13, Si 2.27", "guest_moves_Å": 5.1, "film's_largest_move_Å": 1.7, "lesser_sites_passed": 3}, {"top_eV": 2.8, "top_is": "the highest point of a pull or a band, as no saddle converged", "neighbours_at_the_top_Å": "N 1.91, N 2.12, Si 2.27", "next_site_eV": 1.2, "neighbours_there_Å": "N 1.89, N 2.14, Si 2.27", "guest_moves_Å": 0.2, "film's_largest_move_Å": 1.2, "lesser_sites_passed": 2}, {"top_eV": 2.63, "neighbours_at_the_top_Å": "N 2.10, N 2.17, Si 2.26, Si 2.38, B 2.41, C 2.52", "next_site_eV": 1.24, "neighbours_there_Å": "C 2.12, Si 2.22, N 2.39, N 2.39, N 2.43, B 2.43, Si 2.53", "guest_moves_Å": 2.8, "film's_largest_move_Å": 1.7, "lesser_sites_passed": 1}], "film's_bonds_changed_at_the_end": {"broken": {"Si–N": 3, "B–N": 1}, "made": {"Si–N": 3, "B–N": 1}}}}, "cell 3": {"search": "13 paths that a learned potential proposed, 771 pulls (278 of them drawing together atoms of the film that had lost a bond) and 19 bands met 318 sites and 67 converged saddles, in 32,196 force calls, of which the last 1,378 gained little or nothing.", "r²SCAN": {"first_site": {"film's_bonds_changed": {"broken": {"Si–N": 6, "B–C": 2, "B–N": 3, "N–H": 1}, "made": {"Si–N": 5, "B–N": 7, "B–C": 1, "N–H": 1}}, "neighbours_Å": "N 2.16, N 2.17, B 2.24, Si 2.33, Si 2.38, C 2.42", "guest's_Bader_charge_e": -0.46, "cell's_moment_μB": 1.0, "highest_filled_level": {"over_the_film's_valence_edge_eV": 0.09, "share_on_the_guest": 0.62}, "film's_strain_energy_eV": -0.06, "atoms_within_3.6_Å_of_the_guest_xyz": "N -1.28 -1.41 -1.01; N 0.73 -0.86 -1.85; B -0.64 -0.50 -2.09; Si 0.88 1.68 1.36; Si -1.37 -0.10 1.94; C 1.49 1.88 -0.32; Si 0.25 -2.55 -0.97; B -2.54 -1.89 -0.44; N 2.12 0.93 2.44; N -0.42 2.81 1.82; N -2.57 1.28 1.86; N -1.10 0.18 -3.26; Si 2.29 -0.49 -2.53; H 0.28 0.83 3.35; N 3.26 -0.45 -1.10; Si 3.25 1.16 -0.46; N 1.97 -2.85 -0.72; N -0.14 -3.54 0.46; B 1.08 3.24 -1.12"}, "highest_top": {"distance_from_the_lowest_site_Å": 5.5, "film's_bonds_changed_since_then": {"broken": {"Si–N": 1, "B–N": 4, "N–H": 1}, "made": {"Si–N": 2, "N–H": 1}}, "neighbours_Å": "B 2.13, N 2.36, N 2.40", "guest's_Bader_charge_e": -0.01, "cell's_moment_μB": 1.0, "guest's_Hirshfeld_moment_μB": 0.9, "highest_filled_level": {"over_the_film's_valence_edge_eV": 1.23, "share_on_the_guest": 0.85}, "film's_strain_energy_eV": -0.56, "atoms_within_3.6_Å_of_the_guest_xyz": "B 1.78 -1.16 0.20; N -1.52 1.50 -1.01; N 2.31 0.25 0.58; H 0.63 -1.22 2.00; N 1.03 -1.84 1.31; H 0.89 1.15 -2.02; H -1.33 2.16 -0.25; N 0.64 2.11 -2.29; N -1.70 -2.70 0.00; Si -2.39 -1.72 -1.30; N -1.33 -1.40 -2.60; B -2.95 1.10 -0.98; B 3.18 0.77 -0.56; B 2.69 0.28 2.01; N 2.62 -2.03 -0.62; N -3.38 -0.26 -0.93; H -2.26 -0.13 2.70; B -0.09 -2.23 -2.82; Si -1.00 2.30 -2.57"}, "hops": [{"top_eV": 3.5, "neighbours_at_the_top_Å": "N 2.09, B 2.18, Si 2.26, N 2.65, Si 2.77", "next_site_eV": 1.78, "neighbours_there_Å": "B 2.15, N 2.19, N 2.23, Si 2.30", "guest_moves_Å": 3.3, "film's_largest_move_Å": 2.3, "lesser_sites_passed": 1}, {"top_eV": 4.21, "neighbours_at_the_top_Å": "N 2.06, N 2.12, B 2.14, N 2.37, Si 2.46", "next_site_eV": 1.96, "neighbours_there_Å": "N 1.96, C 2.09, B 2.10, B 2.14, Si 2.33, N 2.62", "guest_moves_Å": 4.1, "film's_largest_move_Å": 1.5, "lesser_sites_passed": 5}, {"top_eV": 5.65, "neighbours_at_the_top_Å": "H 2.14, N 2.15, Si 2.34, N 2.34, N 2.60", "next_site_eV": 4.43, "neighbours_there_Å": "B 1.97, N 2.05, B 2.18, H 2.29, N 2.35, N 2.44", "guest_moves_Å": 6.0, "film's_largest_move_Å": 1.0, "lesser_sites_passed": 4}, {"top_eV": 5.76, "neighbours_at_the_top_Å": "B 2.13, N 2.36, N 2.40", "next_site_eV": 3.76, "neighbours_there_Å": "N 2.03, Si 2.24, N 2.28, Si 2.44, C 2.48", "guest_moves_Å": 2.8, "film's_largest_move_Å": 1.3, "lesser_sites_passed": 2}, {"top_eV": 5.63, "neighbours_at_the_top_Å": "N 2.01, H 2.29, N 2.60, N 2.72, Si 2.74", "next_site_eV": 3.82, "neighbours_there_Å": "N 1.93, N 2.04, Si 2.29", "guest_moves_Å": 0.9, "film's_largest_move_Å": 1.6, "lesser_sites_passed": 1}, {"top_eV": 5.09, "neighbours_at_the_top_Å": "N 2.08, B 2.20, N 2.38, Si 2.49, N 2.52, Si 2.59, Si 2.60", "next_site_eV": 3.21, "neighbours_there_Å": "B 2.05, N 2.09, B 2.10, N 2.11, N 2.70", "guest_moves_Å": 2.9, "film's_largest_move_Å": 1.2}], "film's_bonds_changed_at_the_end": {"broken": {"Si–N": 1, "B–N": 4, "N–H": 1}, "made": {"Si–N": 2, "N–H": 1}}, "lasting_change_in_the_film_eV": -0.51}}}, "doubts": ["Some of these results are doubtful; see the notes after them."], "notes_on_the_results": {"doubts": ["At the lowest site in cell 1, the guest binds to or undoes a flaw of the cell's own (B with 2 bonds, C with 3 bonds, N with 4 bonds, Si with 3 bonds, Si with 5 bonds), which may hold some of the charge, and may be rarer in a real film.", "At the lowest site in cell 2, in PBEsol, a hole lies in the film, or in a new bond between its anions.", "At the lowest site in cell 2, in r²SCAN, r²SCAN+rVV10, HSE06 and DD-PBE0, much of the spin lies in the film, away from the guest.", "At the highest top in cell 2, in PBEsol, a hole lies in the film, or in a new bond between its anions.", "At the highest top in cell 2, in r²SCAN, r²SCAN+rVV10, HSE06 and DD-PBE0, much of the spin lies in the film, away from the guest.", "At the highest top in cell 2, the state in r²SCAN, r²SCAN+rVV10 and PBEsol has a moment of about 3 μB, but the structure was found with 1.", "At the lowest site in cell 2, the guest binds to or undoes a flaw of the cell's own (N with 2 bonds), which may hold some of the charge, and may be rarer in a real film.", "At the lowest site in cell 3, in r²SCAN, r²SCAN+rVV10 and PBEsol, a hole lies in the film, or in a new bond between its anions.", "At the lowest site in cell 3, in HSE06 and DD-PBE0, much of the spin lies in the film, away from the guest.", "At the lowest site in cell 3, the guest binds to or undoes a flaw of the cell's own (B with 4 bonds, N with 4 bonds), which may hold some of the charge, and may be rarer in a real film.", "The search in cell 3 was still finding lower chains or sites near its end."]}, "run_times": ["further relaxations at one charge, in r²SCAN at the searches' cutoff, in our DFT code, 3 runs (125 atoms): 136 to 160 s each on one H100.", "a stretch of the search for hops, in r²SCAN at the searches' cutoff, in our DFT code, 9 runs (125 atoms): 626 to 4,226 s each on one H100.", "searches for saddles and their ends with a learned potential, and not DFT, 6 runs (125 atoms): 409 to 642 s each on one shared H100.", "saddles from proposed paths, in r²SCAN at the searches' cutoff, in our DFT code, 3 runs (125 atoms): 445 to 530 s each on one H100.", "single points in r²SCAN, with the search for lower states, in our DFT code, 12 runs (124 to 125 atoms): 111 to 588 s each on 8 vCPUs (AMD EPYC 9755).", "single points in r²SCAN, then r²SCAN+rVV10, then PBEsol, with the search for lower states, in our DFT code, 7 runs (125 atoms): 162 to 390 s each on 8 vCPUs (AMD EPYC 9755).", "single points in HSE06, then DD-PBE0, with the search for lower states, in our DFT code, 7 runs (125 atoms): 24 to 55 s each on one H100.", "relaxations of the film with the guest taken out, in r²SCAN at the searches' cutoff, in our DFT code, 3 runs (124 atoms): 215 to 242 s each on 4 vCPUs (AMD EPYC 9755).", "bands that could complete a lower chain, in r²SCAN at the searches' cutoff, in our DFT code (125 atoms): 153 s on one H100."]}